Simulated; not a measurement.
{"material": "amorphous B₆₀Si₄₀ oxide", "nominal_atomic_percent": {"B": 22.22, "O": 62.96, "Si": 14.81}, "how_its_cells_were_made": "The learned potential PET-MAD-S 1.6 cooled 6 melts of about 99 atoms (starting temperature 4100 to 4500 K) at 110 to 120 K/ps, with its pressure corrected to DFT's, to 45% of their starting temperature, and then to 300 K in a few ps. VASP, in r²SCAN+rVV10 without spin, then relaxed each glass's atoms and volume at 0 K. Springs kept the hot anions from pairing. So fast a quench leaves more disorder than a real glass has, and the composition may really crystallise or unmix.", "caution": "Some of these results are doubtful; see the notes after them.", "cell": "Number 2 of 6. One cell's values scatter about the glass's.", "atoms_in_the_cell": {"B": 22, "O": 63, "Si": 15}, "structure": {"method": "A learned potential's quench, last relaxed in r²SCAN+rVV10 by our DFT code.", "cubic_cell_side_angstrom": 11.025, "positions_angstrom": {"B": [[6.58, 9.02, 7.91], [0.71, 1.24, 10.24], [10.59, 4.2, 3.43], [3.99, 5.46, 2.97], [6.14, 10.0, 5.65], [10.26, 9.57, 8.48], [6.5, 2.23, 4.55], [4.42, 2.85, 0.21], [3.0, 5.27, 5.27], [3.82, 10.77, 6.01], [2.54, 0.93, 4.21], [9.91, 10.95, 3.46], [4.22, 4.67, 7.24], [3.69, 10.82, 8.32], [6.09, 9.2, 3.31], [10.26, 6.76, 2.92], [5.91, 6.05, 1.5], [5.54, 1.95, 2.36], [6.59, 5.01, 10.67], [5.93, 6.65, 7.36], [1.08, 6.9, 5.79], [1.76, 7.18, 10.16]], "O": [[1.57, 1.87, 4.09], [9.51, 5.77, 8.4], [6.89, 8.85, 2.27], [9.01, 1.24, 7.53], [10.07, 1.09, 4.13], [5.61, 2.52, 3.63], [8.46, 8.28, 0.24], [5.51, 5.62, 0.26], [10.88, 3.41, 2.36], [8.22, 2.17, 9.74], [10.81, 9.92, 3.6], [7.08, 3.93, 0.31], [3.14, 4.51, 6.41], [4.77, 9.37, 3.06], [1.37, 0.05, 10.37], [2.05, 6.24, 5.08], [7.1, 5.44, 9.5], [3.22, 0.5, 3.09], [0.46, 7.38, 2.83], [4.7, 2.59, 1.52], [1.75, 8.54, 10.22], [2.75, 6.46, 10.78], [5.05, 10.81, 5.44], [5.75, 7.94, 7.74], [6.37, 1.71, 8.01], [9.18, 7.57, 2.71], [4.64, 3.7, 8.09], [8.05, 3.74, 7.66], [2.27, 9.11, 3.44], [8.83, 10.79, 2.62], [3.11, 9.89, 1.04], [5.15, 6.11, 2.62], [3.01, 5.18, 2.09], [5.07, 2.19, 10.24], [3.68, 10.23, 9.55], [7.35, 2.0, 5.39], [3.82, 1.16, 8.17], [6.32, 0.85, 2.12], [10.71, 3.63, 4.67], [10.89, 10.44, 7.65], [3.48, 3.79, 10.9], [8.49, 1.99, 1.31], [2.77, 0.39, 5.45], [10.21, 8.25, 8.17], [3.9, 5.08, 4.28], [7.68, 10.75, 0.21], [0.63, 8.1, 5.31], [7.24, 6.38, 1.59], [10.12, 5.47, 3.29], [3.61, 10.08, 7.19], [0.57, 6.35, 6.92], [6.65, 9.34, 4.56], [4.81, 5.9, 7.22], [0.28, 1.74, 6.41], [9.71, 3.9, 0.04], [6.74, 9.89, 6.88], [1.11, 4.64, 0.42], [9.6, 10.03, 9.59], [0.18, 1.65, 9.04], [0.59, 2.02, 0.32], [0.77, 6.54, 9.48], [7.2, 6.18, 7.09], [7.15, 9.23, 9.13]], "Si": [[8.21, 9.56, 10.29], [7.84, 0.54, 1.59], [0.14, 2.06, 4.84], [10.61, 1.02, 7.67], [0.77, 8.66, 3.79], [3.36, 9.97, 2.63], [7.9, 2.21, 8.16], [8.01, 5.27, 8.15], [10.77, 6.75, 8.25], [4.96, 2.21, 8.61], [7.97, 7.8, 1.71], [2.66, 5.03, 0.52], [2.48, 9.93, 10.59], [8.38, 3.0, 0.06], [0.07, 3.49, 0.77]]}}, "density": {"method": "The volume that VASP's r²SCAN+rVV10 gave after the learned potential's quench.", "known_error": "It was 4% from the measured density (root mean square) in 45 oxide glasses and dense films.", "g_per_cm3": 2.07}, "thermal_conductivity": {"method": "Calculated by the harmonic theory of Allen and Feldman, in r²SCAN+rVV10 without spin, by our plane-wave PAW DFT code. That relaxed the cell's atoms again at its volume, to 0.003 eV/Å, and found its force constants by perturbation theory, at 500 eV and Γ. They were interpolated to 4×4×4 wavevectors, with the long-ranged forces of the Born charges. A mode's diffusivity sums its couplings to the others by the heat flux, and we gave that sum's delta function a Gaussian's standard deviation of 1.8 meV, which is four spacings of the lower half of the modes. The modes have Bose–Einstein statistics, and the structure is frozen at every temperature. Anharmonicity, the long free paths of sound waves, any electrons' heat and a film's interfaces are left out.", "known_error": "It usually reads low, and it failed its check on films. For about 55 bulk oxide glasses at room temperature, it gave a median 0.8 of the measured value, and 0.65 to 1.1 for eight in ten. About a quarter of those were measured as diffusivities, which we multiplied by our own heat capacities. For 19 oxide and nitride films the median was 0.8 too, but that range was 0.5 to 1.6, and it predicted the changes between one laboratory's films no better than assuming none. In–Zn and In–Ga–Zn oxides read 0.45 to 0.75, and no oxide of Hf or Zr could be checked. Other temperatures are nearly unchecked, and the cold values can be much lower still, as Si₃N₄'s was at 100 K.", "cautions": ["Some of these results are doubtful; see the notes after them."], "at_300_k_w_per_m_k": 0.775, "along_x_y_and_z_at_300_k_w_per_m_k": [0.77, 0.702, 0.854], "by_temperature_w_per_m_k": {"100 K": 0.406, "150 K": 0.539, "200 K": 0.639, "250 K": 0.715, "300 K": 0.775, "400 K": 0.866, "500 K": 0.929, "600 K": 0.975}, "notes_on_the_results": {"cautions": ["In this cell, some interpolated modes away from Γ are imaginary, and are left out."]}}, "dielectric_response": {"method": "Perturbation theory in r²SCAN+rVV10 by our DFT code, on a shifted 2×2×2 mesh, with the ions' part from the harmonic modes at Γ. One soft mode can dominate that part in a cell.", "known_error": "These weren't themselves checked against measurements. In 356 oxide cells both constants were a median 2% above those of a method in VASP, whose static constant erred by about 25% against measured oxides. That one was 1.6 to 1.8 times too high for five of nine films with much La or Zr, and only 0.4 to 0.6 of the four highest measured constants, those of Nb₂O₅, SrTa₂O₆, LaLuO₃ and a bismuth borate.", "electronic_dielectric_constant": 2.19, "static_dielectric_constant": 3.77, "mean_born_charges_e": {"B": 2.25, "O": -1.59, "Si": 3.36}}, "notes_on_the_results": {"caution": ["In this cell, as last relaxed in r²SCAN+rVV10 by our DFT code, boron has only two neighbours within 2 Å at 1 of 22 sites. The learned potential's fast quench often leaves such atoms, which a real glass needn't have. In r²SCAN+rVV10, cells with them typically have a harmonic mode at 1,800 to 2,100 cm⁻¹, which cells without them lack."]}, "run_times": ["r²SCAN+rVV10 relaxation, perturbation theory with a field and Allen–Feldman sums in our DFT code (100 atoms): 390 s on 16 vCPUs (AMD EPYC)."]}